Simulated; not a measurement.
{"property": "migration barrier of a dopant or an impurity", "host": "YF3", "host_structure": "orthorhombic", "guest": "Ru", "defect": "interstitial Ru", "charge": 1, "unpaired_electrons": 1, "choice_of_charge": "A rough first look in r²SCAN tried the charges +4, +3, +2 and +1. This one was taken as the lowest of those over part of the gap. It needn't be the stable one at a given Fermi level.", "definition": "The highest point of the lowest path that was found on which the guest can travel without end in at least one direction, counted from the defect's lowest form (a form is a relaxed local minimum), at a fixed charge and spin. As for diffusion in equilibrium, the path needn't pass through that form, though a guest that starts there has to get out of it first. The guest may take a host atom's site while that atom stays beside it (within 3.3 Å for the lowest form, unless the path has a lower one, and about 4.6 Å on the way, or 0.3 Å more in the larger cell). It leaves out the energy to form the defect, and any trapping at others.", "method": "Plane-wave PAW DFT in our DFT code, on the host's r²SCAN lattice, with the supercell fixed and all atoms free. Forms were relaxed from many starts and joined by climbing-image elastic bands, in r²SCAN at 420 eV, in 64 sites with one mean-value k-point. The search then went on from its low forms and hops in 256 sites with the Γ point. In all it took 168 relaxations and 113 bands in r²SCAN. r²SCAN's barrier is from single points on the deciding structures, at 520 eV with one mean-value k-point. HSE06's adds to each of those the change from r²SCAN to HSE06 in the 64-site cell, where both relaxed the forms and the bands. HSE06 had no search of its own. The number of unpaired electrons was held, and a path on which it changes could be lower. A charged cell has a uniform background, and no correction, which would nearly cancel in a barrier. There is no zero-point, thermal, spin–orbit or added dispersion term.", "known_errors": "Against measured barriers of interstitials, r²SCAN missed 13 in covalent semiconductors, mostly silicon, by 0.11 eV on average (at worst 0.75 too low); 5 of H, Li and He in TiO₂, SnO₂ and In₂O₃ by 0.42 eV on average (at worst 1.15 too low); and 10 loosely measured ones, most in nitrides, by 0.43 eV on average (at worst 1.15 too low). HSE06 did about as well. None was of a halogen or in HfO₂, ZrO₂ or Al₂O₃, and a measured barrier can include trapping or be along a harder direction. The search can miss a lower form or path. A second one, with other random starts and twice the effort, moved 3 of 97 barriers by over 0.1 eV. VASP, on the same structures, came within 0.02 eV of 18 r²SCAN barriers of closed-shell defects in hosts with a gap, on average, and 0.11 at worst.", "migration_barrier_eV": {"r2SCAN": 1.56, "HSE06": 1.54}, "r2SCAN_barrier_is_for_travel": "along [0 1 0]", "directions": {"about": "These are r²SCAN's as relaxed, and those by extent count from form A. Directions and planes are in the conventional cell, and stand for their equivalents, which together may span more dimensions than one path does. All but the lowest had a lighter search, and so are upper bounds.", "r2SCAN_barriers_by_extent_of_travel_eV": {"along [0 1 0]": 1.56, "in all three dimensions": 2.08}}, "path": {"about": "Structures and energies here are r²SCAN's as relaxed, before the final single points, and energies count from form A. A letter stands for all of a form's copies by symmetry, and a hop may be taken either way. Up to five of the lowest forms are listed, with those on the path. Other atoms than those named may lie well off their sites.", "forms": {"A": {"r2SCAN_energy_eV": 0.0, "is": "Ru between the sites. Nearest to the guest are 4 F at 2.06 to 2.08 Å and 2 F at 2.38 Å."}, "B": {"r2SCAN_energy_eV": 0.68, "is": "Ru between the sites. Nearest to the guest are 5 F at 2.04 to 2.29 Å and 1 Y at 2.54 Å."}, "C": {"r2SCAN_energy_eV": 0.96, "is": "Ru between the sites. Nearest to the guest are 4 F at 2.01 to 2.12 Å."}, "D": {"r2SCAN_energy_eV": 1.06, "is": "Ru between the sites. Nearest to the guest are 3 F at 1.99 to 2.16 Å and 3 F at 2.37 to 2.44 Å."}, "E": {"r2SCAN_energy_eV": 1.11, "is": "Ru between the sites. Nearest to the guest are 4 F at 1.98 to 2.08 Å."}, "F": {"r2SCAN_energy_eV": 1.38, "is": "Ru between the sites. Nearest to the guest are 6 F at 2.01 to 2.45 Å."}}, "hops": [{"hop": 1, "between": ["C", "A"], "largest_moves": "Ru by 1.6 Å", "r2SCAN_energies_along_it_eV": [0.95, 1.06, 1.23, 0.72, 0.13, 0.0]}, {"hop": 2, "between": ["F", "C"], "largest_moves": "Ru by 1.0 Å and F by 0.9 Å", "r2SCAN_energies_along_it_eV": [1.38, 1.49, 1.56, 1.17, 0.96], "is_the_highest": true, "its_moments_or_occupations_change_on_the_way": true}, {"hop": 3, "between": ["F", "F"], "largest_moves": "Y by 0.9 Å", "r2SCAN_energies_along_it_eV": [1.38, 1.43, 1.51, 1.43, 1.38]}], "a_sequence_of_hops_that_repeats": [1, 2, 3, 2, 1], "at_the_highest_saddle": "Nearest to the guest are 5 F at 2.02 to 2.20 Å."}, "r2SCAN_as_relaxed_by_sites_in_the_supercell_eV": {"64": 1.64, "256": 1.56, "64, for the larger cell's form and saddle": 1.64}, "structures": {"about": "The cells are the host's r²SCAN ones. The atoms are those within 4.5 Å of the guest, in Å from it, as r²SCAN relaxed them. The saddle needn't lie beside the lowest form.", "space_group": "Pnma (62)", "conventional_cell_ang": [[6.374, 0.0, 0.0], [0.0, 6.862, 0.0], [0.0, 0.0, 4.377]], "supercell_ang": [[12.748, 0.0, -8.754], [-12.748, 0.0, -8.754], [0.0, 13.723, 8.754]], "lowest_form": ["Ru 0.00 0.00 0.00", "F -0.40 -1.89 -0.70", "F 0.40 1.90 0.70", "F 1.15 0.36 -1.69", "F -1.15 -0.36 1.69", "F -2.27 0.36 -0.62", "F 2.27 -0.36 0.62", "Y 0.95 -1.73 2.14", "Y -0.96 1.73 -2.14", "F 1.03 0.45 2.81", "F -1.03 -0.44 -2.82", "Y -2.48 -1.81 0.31", "Y 2.47 1.82 -0.31", "Y -0.83 1.81 2.64", "Y 0.82 -1.81 -2.64", "F -0.97 -2.92 1.64", "F 0.97 2.92 -1.64", "F 2.08 -2.92 0.52", "F -2.08 2.93 -0.53", "F 3.00 -1.72 -1.84", "F -3.01 1.72 1.84", "F 3.35 1.77 1.79", "F -3.35 -1.77 -1.80", "F -1.09 -3.06 -2.83", "F 1.09 3.07 2.82", "F 4.28 0.45 -0.57", "F -4.28 -0.45 0.56", "F 1.05 -3.87 -1.71", "F -1.06 3.87 1.70", "Y 4.04 -1.72 0.22", "Y -4.04 1.72 -0.23", "F -0.16 -1.71 4.05", "F 0.16 1.71 -4.06", "F 3.11 -1.74 2.61", "F -3.11 1.75 -2.61", "F -2.14 0.44 3.90", "F 2.14 -0.44 -3.90", "F -2.17 -3.90 -0.52", "F 2.17 3.90 0.51"], "highest_saddle": ["Ru 0.00 0.00 0.00", "F -1.98 0.41 0.04", "F -0.35 -1.84 -0.88", "F 0.62 1.60 1.22", "F 1.90 0.15 -0.96", "F 1.02 -1.19 1.55", "Y -0.81 0.62 -2.34", "F -0.44 2.47 -1.01", "Y -0.51 0.30 2.89", "Y 2.77 0.29 1.08", "F 0.69 -0.88 -3.14", "F -2.45 -0.94 -2.14", "Y 1.01 -3.23 0.47", "F -2.36 -0.94 2.35", "F 2.93 -1.91 0.23", "F -1.21 -3.12 1.13", "F 0.88 1.67 -3.14", "F -2.37 1.57 2.37", "F 2.80 2.44 0.21", "F 1.71 0.42 3.30", "F -2.68 1.72 -2.14", "Y 0.94 3.79 0.41", "F -0.36 -1.86 3.50", "F -3.55 -1.83 0.19", "Y -3.85 0.32 1.07", "Y -2.26 -3.10 -1.21", "F 1.91 -3.10 -1.84", "F -1.26 3.75 1.08", "F -0.33 2.48 3.46", "Y 2.67 0.30 -3.43", "F -3.59 2.49 0.21", "F -0.36 -4.38 -0.94"]}, "warnings_in_any_run_including_those_set_aside": {"cutoff_below_recommended": "The cutoff of 420 eV is below the recommended 500 eV.", "changed_orbitals": "An atom's p, d or f electrons moved to other orbitals or atoms between two SCF runs.", "lost_moment": "An atom or the cell lost its initial magnetic moment.", "changed_spin": "The magnetic moment of an atom or the cell changed by 0.9 Bohr magnetons between two SCF runs.", "neb_electronic_states": "The barrier may be based on energies from two different electronic states.", "neb_end_point": "The first end point is at least 0.080 eV higher than another geometry on the same side of the energy maximum, so the barrier from this end point is underestimated."}, "run_times": ["a first look at one charge, with several r²SCAN relaxations side by side, in our DFT code (65 atoms): 595 s on 16 vCPUs (Intel Xeon).", "a stretch of the search, which is many r²SCAN relaxations and elastic bands, in our DFT code, 6 runs (65 to 257 atoms): 1,573 to 6,745 s each on 16 vCPUs (AMD EPYC).", "r²SCAN single point, in our DFT code, 2 runs (65 atoms): 14 s each on 16 vCPUs (AMD EPYC).", "r²SCAN single point, at the higher cutoff and on the finer mesh, in our DFT code, 5 runs (257 atoms): 171 to 326 s each on 16 vCPUs (AMD EPYC).", "relaxations in r²SCAN and then in HSE06, in our DFT code (65 atoms): 107 s on 16 vCPUs (AMD EPYC).", "elastic bands in r²SCAN and then in HSE06, with their ends' relaxations, in our DFT code, 4 runs (65 atoms): 517 to 1,217 s each on 16 vCPUs (AMD EPYC).", "HSE06 single point, in our DFT code (65 atoms): 90 s on 16 vCPUs (AMD EPYC)."]}